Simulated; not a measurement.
{"formula": "Ag3Au3In", "space_group": "P6_3/m", "property": "plasma frequency and Fermi velocity", "method": {"name": "r²SCAN", "program": "The DFT code and BoltzTraP2 26.3.1", "known_error": "In our tests on 28 metals, its plasma frequencies missed the measured ones by 13% in the median and were mostly too high, most of all in the magnets Fe and FeSn, at 1.7 and 2.6 times the measured."}, "notes": ["BoltzTraP2 interpolated the bands from 1960 irreducible k-points. The sums over the Fermi surface are at 300 K, without spin–orbit coupling. The plasma frequency is Drude's, unscreened. All electrons are taken to have one mean free path λ, which isn't calculated. Correlations that make electrons heavier are left out."], "values": {"plasma_frequency_eV": 6.39, "rms_fermi_velocity_1e5_m_per_s": 10.6, "resistivity_times_mean_free_path_1e-16_ohm_m2": 13.4, "lowest_plasma_frequency_eV": 5.71, "highest_plasma_frequency_eV": 7.57, "resistivity_times_mean_free_path_along_best_axis_1e-16_ohm_m2": 9.85, "resistivity_times_mean_free_path_along_worst_axis_1e-16_ohm_m2": 16.4}, "structure": {"cell": {"a": 7.729, "c": 4.845}, "sites": [["Ag", "6h", 0.4742, 0.0985, 0.25], ["Au", "6h", 0.0514, 0.81, 0.25], ["In", "2c", "1/3", "2/3", 0.25]], "relaxed_in": "r²SCAN", "starting_structure": "a calculated one from the Alexandria database"}, "ground_state": {"method": "r²SCAN", "program": "dft", "energy_above_hull_meV_per_atom": 46, "magnetic_order": "none"}, "notes_on_the_results": {"notes": ["The plasma frequency is 5.71 eV in the ab plane and 7.57 along c, with a root mean square of 6.39. On their own k-mesh, these sums have 0.25 states per eV and atom at the Fermi level.", "The resistivity times λ is 16.4 × 10⁻¹⁶ Ω m² in the ab plane and 9.85 along c, with a harmonic mean of 13.4."]}, "run_times": {"this_property": ["r²SCAN single point with band energies, 13 runs (14 atoms, 200 k-points): from 9 s (bands at 48 k-points) to 52 s (bands at 320 k-points) on 16 vCPUs, summing to 7.2 min.", "BoltzTraP2, band interpolation and Boltzmann transport, 5 runs (14 atoms, 9 bands): from 12 s (48 irreducible k-points) to 34 s (1,960 irreducible k-points) on 4 vCPUs (Intel Xeon), summing to 97 s.", "Together these used 2.0 vCPU-hours."]}}